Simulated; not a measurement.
{"formula": "ZrPtAuIn", "space_group": "F-43m", "property": "orbital make-up of the electronic states", "method": {"name": "r²SCAN, with Löwdin's projections of the states", "program": "our DFT code", "known_error": "In our tests on 61 crystals, our DFT code and VASP agreed within 0.05 eV on a centre and 1 point on a share nine times in ten, but another choice of orbitals often changes a share by 10 to 60% of itself, and typically moves a centre by 0.1 eV, or by 0.3 for an early metal's d and 0.7 for a metal's p."}, "notes": ["Our DFT code projects the states on free atoms' orbitals, made orthogonal by Löwdin's method, and our own script averages over energy, so counts and shares are approximate.", "A shell's centre is the mean energy of the middle 80% of its filled states, over all its element's atoms, and its marks are the means around their 10% and 90% points. Its count includes its share of the bonds, so a formally empty shell has one too.", "Energies are from the Fermi level, and states are counted down to −12 eV, or −17 for Zr 4d, In 5s and In 5p. A shell may have gaps between its marks, so its centre is a mean and needn't be a level. Weight in a distant band can pull a mark far out, and the centre too.", "Densities of states are of both spins, and are converged to about 5%, except beside narrow peaks and in dips. Those at the Fermi level are averaged over about 0.1 eV, so beside a steep edge they take in its tail.", "The rest of the states lies in shells that aren't named, such as most elements' outer s, or in no orbital, as between the atoms. Most metals' empty p shells aren't projected on, so their neighbours' counts and shares take in part of that weight.", "These states are calculated without spin–orbit coupling, which would split Au 5d, In 5p and Pt 5d."], "values": {"filled_shells": {"Zr 4d": {"electrons_per_atom": 3.0, "centre_eV": -2.9, "lower_mark_eV": -6.3, "upper_mark_eV": -0.3}, "Pt 5d": {"electrons_per_atom": 9.0, "centre_eV": -3.39, "lower_mark_eV": -5.0, "upper_mark_eV": -1.8}, "Au 5d": {"electrons_per_atom": 9.6, "centre_eV": -5.29, "lower_mark_eV": -6.2, "upper_mark_eV": -3.4}, "In 5s": {"electrons_per_atom": 1.2, "centre_eV": -6.63, "lower_mark_eV": -8.8, "upper_mark_eV": -1.8}, "In 5p": {"electrons_per_atom": 2.5, "centre_eV": -3.69, "lower_mark_eV": -6.7, "upper_mark_eV": -0.6}}, "states_at_the_fermi_level_per_eV_per_atom": 0.44, "mean_states_per_eV_per_atom_in_ranges_from_the_fermi_level": {"−1.5 to 0 eV": 0.52, "−0.3 to 0 eV": 0.56, "0 to 0.3 eV": 0.34, "0 to 1.5 eV": 0.41}, "shares_at_the_fermi_level_percent": {"Zr 4d": 48, "In 5p": 19, "Pt 5d": 15, "Au 5d": 7, "In 5s": 2, "the rest": 9}, "states_at_the_fermi_level_per_eV_per_atom_of_its_element": {"Zr 4d": 0.83, "Pt 5d": 0.25, "Au 5d": 0.13, "In 5s": 0.028, "In 5p": 0.34}}, "structure": {"cell": {"a": 6.688}, "sites": [["Zr", "4a", 0, 0, 0], ["Pt", "4c", 0.25, 0.25, 0.25], ["Au", "4d", 0.75, 0.75, 0.75], ["In", "4b", 0.5, 0.5, 0.5]], "relaxed_in": "r²SCAN", "starting_structure": "a calculated one from the Alexandria database"}, "ground_state": {"method": "r²SCAN", "program": "our DFT code", "energy_above_hull_meV_per_atom": 75, "magnetic_order": "none"}, "notes_on_the_results": {"notes": ["Within 1.5 eV of the Fermi level the density of states, per eV and atom and averaged over about 0.1 eV, is highest (1.03) at the upper end of that range. Within 1.5 eV of the Fermi level it is lowest (0.23) at +0.55 eV."]}, "run_times": {"this_property": ["Our DFT code, r²SCAN single point with density of states (4 atoms, 9×9×9 k-mesh, 17×17×17 k-mesh for the density of states): 20 s on 4 vCPUs (AMD EPYC)."]}}